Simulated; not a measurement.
{"formula": "Rb2CuVS4", "space_group": "Fddd", "property": "an insulator's quasiparticle gap, as photoemission measures it", "method": {"name": "G₀W₀, starting from the crystal as relaxed in r²SCAN+rVV10", "program": "dft", "settings": {"start": "HSE06"}, "as_run": ["G₀W₀ from HSE06, by the DFT code, on the structure that r²SCAN+rVV10 relaxed in the DFT code, with the screening's full dependence on frequency and without spin–orbit coupling or phonons."], "by_quantity": ["band gap, least direct gap: G₀W₀ from HSE06"], "in_general": "One step of many-body perturbation theory corrects a starting functional's band edges for screened exchange and correlation. Excitons, phonons and spin–orbit coupling, which usually lower absorption edges, are left out. Started from r²SCAN it averaged 0.1 eV above 24 simple solids' measured gaps, and started from HSE06 0.3, scattering by 0.2. From r²SCAN, shallow filled d levels left gaps too narrow, by 1.4 eV in CuCl and 0.5 in ZnO, probably partly because our basis is incomplete. The DFT code calculates the quasiparticle levels. Our own scripts extrapolate them in plane waves and k-points, interpolate the corrections onto the crystal's denser bands, and for heavy atoms may estimate spin–orbit coupling from its effect in r²SCAN."}, "notes": ["G₀W₀ from HSE06, by the DFT code, on the structure that r²SCAN+rVV10 relaxed in the DFT code, with the screening's full dependence on frequency and without spin–orbit coupling or phonons."], "caution": "Some of these results are doubtful; see the notes after them.", "structure": {"origin_choice": 2, "cell": {"a": 5.405, "b": 13.221, "c": 23.186}, "sites": [["Rb", "16g", 0.125, 0.125, 0.4462], ["Cu", "8a", 0.125, 0.125, 0.125], ["V", "8b", 0.125, 0.125, 0.625], ["S", "32h", 0.1073, 0.2801, 0.9286]], "relaxed_in": "r²SCAN+rVV10", "starting_structure": "a measured one from the Crystallography Open Database"}, "values": {"band_gap_by_G₀W₀_from_HSE06_in_eV": 2.67, "least_direct_gap_by_G₀W₀_from_HSE06_in_eV": 2.97, "excess_of_the_least_direct_gap_over_the_band_gap_by_G₀W₀_from_HSE06_in_eV": 0.31}, "notes_on_the_results": {"notes": ["Band gap by G₀W₀: 2.67 eV, indirect, from a point near k = (0.5, 0, 0.5) to Γ. The least direct gap is 2.97 eV, at a point near k = (0.47, 0, 0). Here k is in the reciprocal axes of the conventional cell.", "In HSE06, G₀W₀'s two edge states lie 2.33 eV apart. With bare exact exchange in place of HSE06's exchange and correlation they would lie 11.0 eV apart, so screening takes back 8.3 eV. The quasiparticles' weights Z are 0.76 at the top and 0.73 at the bottom.", "Convergence: 40 k-points, with the screening and the empty bands cut off at 100 eV, give an unconverged 3.00 eV. Extrapolating the mesh, from 15 and 40 points, changes that by 0.00 eV. Extrapolating the basis, by runs with harder PAW files and cutoffs of up to 260 eV on a coarser mesh, from r²SCAN, and by a remainder that is fitted to higher cutoffs in small cells, changes it by −0.34 eV. An edge lies between the mesh's points, where the correction is interpolated. The numerical error is about ±0.07 eV, mostly from the basis."], "on_the_method": {"caveats": ["An edge lies between the mesh's points, where the correction is interpolated. The numerical error is about ±0.07 eV, mostly from the basis."], "uncertainty_of_the_calculation": {"band gap": "0.07 eV"}}}, "run_times": {"this_calculation": ["G₀W₀@HSE06 quasiparticle energies with their ground state (16 atoms, 15 k-points, 1,015 bands, 100 eV screening cutoff): 49 s on 16 vCPUs (AMD EPYC).", "G₀W₀@HSE06 quasiparticle energies with their ground state (16 atoms, 40 k-points, 1,015 bands, 100 eV screening cutoff): 2.1 min on 60 vCPUs (AMD EPYC).", "G₀W₀@r²SCAN quasiparticle energies with their ground state, 2 runs (16 atoms, 3 k-points): 14 s (1,015 bands, 100 eV screening cutoff) and 33 s (1,086 bands, 105 eV screening cutoff) on 4 vCPUs (AMD EPYC).", "G₀W₀@r²SCAN quasiparticle energies with their ground state (16 atoms, 3 k-points, 2,067 bands, 165 eV screening cutoff): 27 s on 16 vCPUs (AMD EPYC).", "G₀W₀@r²SCAN quasiparticle energies with their ground state (16 atoms, 3 k-points, 4,017 bands, 260 eV screening cutoff): 89 s on 60 vCPUs (AMD EPYC).", "r²SCAN+rVV10 single point with band energies (16 atoms, 20 k-points, bands at 4 k-points): 8 s on 4 vCPUs (AMD EPYC).", "r²SCAN single point (16 atoms, 20 k-points): 7 s on 4 vCPUs (AMD EPYC).", "r²SCAN single point (16 atoms, 160 k-points): 9 s on 16 vCPUs (AMD EPYC).", "r²SCAN single point with band energies (16 atoms, 20 k-points, bands at 44 k-points): 10 s on 16 vCPUs (AMD EPYC).", "r²SCAN single point with band energies, 4 runs (16 atoms, 20 k-points): from 7 s (bands at 7 k-points) to 11 s (bands at 29 k-points) on 4 vCPUs (AMD EPYC), summing to 32 s.", "r²SCAN+SOC single point with band energies (16 atoms, 20 k-points, with a search for the band edges over many further k-points): 23 s on 16 vCPUs (AMD EPYC).", "Together these used 4.2 vCPU-hours."]}}